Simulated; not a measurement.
{"formula": "NbRhAs2", "space_group": "Pnma", "property": "relaxed structure and formation energy", "method": {"name": "r²SCAN", "program": "dft", "known_error": "On compounds other than oxides and halides in our tests, it missed measured formation enthalpies by 0.06 eV per atom and volumes by 1.6% on average. Its competing phases and elements may have used any of our builds. Put on one zero, their energies agreed within 0.13 meV per atom in nine of ten, but about one magnetic run in fifty ended in another state."}, "notes": ["A learned potential took the relaxation's first steps, and DFT finished it. No distortion of lower symmetry was looked for, except any that an order of spins or orbitals brings, so the crystal may be unstable against one.", "The hull is built from a list of measured and predicted phases of these elements, in the same method. Most of those were relaxed by a learned potential and then loosely by DFT, which in a few left the potential's cell as it was.", "In our tests the cohesive energies of 22 transition metals missed by 0.4 eV per atom on average, and a compound carries its elements' errors in proportion.", "The states at the Fermi level are averaged over about 0.1 eV.", "A label such as As1 counts that element's sites, in the structure's order.", "The formation energy is relative to bcc Nb, fcc Rh and black As (not its usual form).", "Our list of phases has no other structure of this formula, so none was compared."], "values": {"formation_energy_eV_per_atom": -0.654, "energy_above_hull_meV_per_atom": 15, "cohesive_energy_eV_per_atom": 5.06, "band_gap_eV": 0.0, "states_at_fermi_level_per_eV_per_atom": 0.43, "unenhanced_sommerfeld_coefficient_mJ_per_K2_per_mol_of_atoms": 1.01, "density_g_per_cm3": 8.8, "volume_Å3_per_atom": 16.31, "magnetic_order": "none", "dimensions_of_bonding": 3, "is_polar": false, "nearest_neighbours_Å": {"Rh–As": 2.44, "Nb–As": 2.63}, "neighbours": {"Nb": "7 As at 2.63 to 2.89 Å, 3 Rh (1 at 3.01, 1 at 3.05 and 1 at 3.06 Å) and 4 Nb (2 at 3.49 and 2 at 3.56 Å)", "Rh": "5 As (2 at 2.44, 1 at 2.46 and 2 at 2.58 Å), 2 Rh at 2.94 Å and 3 Nb (1 at 3.01, 1 at 3.05 and 1 at 3.06 Å)", "As1": "2 Rh at 2.44 Å and 4 Nb (2 at 2.63 and 2 at 2.64 Å)", "As2": "3 Rh (1 at 2.46 and 2 at 2.58 Å), 3 Nb (2 at 2.71 and 1 at 2.89 Å) and 2 As at 2.94 Å"}, "lowest_mixture_of_other_formulas": [{"formula": "NbAs", "space_group": "I4_1md", "share_of_atoms": 0.5, "formation_energy_eV_per_atom": -0.792, "structure_is_from": "the Materials Project"}, {"formula": "RhAs2", "space_group": "P2_1/c", "share_of_atoms": 0.25, "formation_energy_eV_per_atom": -0.568, "structure_is_from": "the Materials Project"}, {"formula": "Rh2As", "space_group": "Fm-3m", "share_of_atoms": 0.25, "formation_energy_eV_per_atom": -0.525, "structure_is_from": "the Materials Project"}], "energy_above_that_mixture_meV_per_atom": 15}, "structure": {"cell": {"a": 5.705, "b": 3.558, "c": 12.856}, "sites": [["Nb", "4c", 0.0033, 0.25, 0.1721], ["Rh", "4c", 0.0078, 0.25, 0.4093], ["As", "4c", 0.1601, 0.25, 0.6964], ["As", "4c", 0.1871, 0.25, 0.9623]], "relaxed_in": "r²SCAN", "before_relaxation": {"source": "a calculated one from the Alexandria database", "space_group": "Pnma", "cell": {"a": 5.733, "b": 3.591, "c": 12.923}, "sites": [["Nb", "4c", 0.0047, 0.25, 0.1717], ["Rh", "4c", 0.0097, 0.25, 0.4086], ["As", "4c", 0.159, 0.25, 0.697], ["As", "4c", 0.1849, 0.25, 0.963]]}}, "notes_on_the_results": {"notes": ["Through its 7 As, Nb shares faces with 2 Nb and 1 Rh, edges with 4 Nb and 2 Rh, and corners with 4 Nb and 10 Rh. Through its 5 As, Rh shares a face with 1 Nb, edges with 2 Nb and 4 Rh, and corners with 10 Nb.", "No lower state came from starting with parallel or opposed spins."]}, "run_times": {"relaxation_and_ground_state": ["The learned potential PET-MAD, first guess at the structure, which DFT may not use (16 atoms): 13 s on 4 vCPUs (Intel Xeon).", "r²SCAN single point, 3 runs (16 atoms): from 20 s (120 k-points, light settings) to 23 s (32 k-points, spin-polarised) on 4 vCPUs (AMD EPYC), summing to 63 s.", "r²SCAN single point, 9 runs: from 9 s (16 atoms, 120 k-points, spin-polarised, light settings) to 50 s (32 atoms, 64 k-points, spin-polarised, light settings) on 16 vCPUs, summing to 3.3 min.", "r²SCAN relaxation (16 atoms, 140 k-points, 7 steps): 15 s on 16 vCPUs (AMD EPYC).", "r²SCAN single point with band energies (16 atoms, 160 k-points, bands at 177 k-points): 24 s on 16 vCPUs (AMD EPYC).", "Together these used 68 vCPU-minutes."]}}